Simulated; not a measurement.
{"material": "amorphous Ga₀.₈Nb₀.₂O₁.₇ on monolayer MoS₂", "family": "amorphous insulators on monolayer channels", "design": {"channel": "MoS2", "host": "Ga", "guest": "Nb", "share": 0.2, "nitrogen": 0}, "what": "band alignment of amorphous Ga₀.₈Nb₀.₂O₁.₇ and monolayer MoS₂, as the mean of 16 stacks", "method": "A stack is periodic, with one perfect trigonal prismatic sheet of 12 formula units between the two faces of a film of the insulator. The film was melted and quenched alone by the learned potential PET-MAD, with every mass set to 25 u, and four hydrogens on each face, which extra anions balance (two H₂O in an oxide). Restraints kept it within 21 Å, the anions apart, and each hydrogen on an anion near its face. That potential, with D3's dispersion, laid the sheet on the film and set the stack's height. Then r²SCAN+rVV10 relaxed its atoms for up to about eight steps at Γ, and r²SCAN at one other k-point lined up the sheet and the film's middle by the potentials at their atoms. The insulator's edges are medians over 6 cells of the glass alone, which PET-MAD quenched and r²SCAN relaxed. They are from PBE0 with 1/ε∞ of exact exchange, in one snapshot of PET-MAD's zero-point and 300 K vibrations. The sheet is cut from the 2H crystal, as r²SCAN+rVV10 relaxes that. Its edges are the free sheet's in HSE06, each moved as spin–orbit coupling moves r²SCAN's. The code is our DFT code, but for the crystal, the spin–orbit shifts and the glass's ε∞, which are VASP's. The optical permittivity is from r²SCAN in VASP.", "check_against_measurements": {"summary": "This method failed its check, against 20 barriers for holes by photoemission on MoS₂ and WS₂ of one or more layers. A change of insulator was 1.31 eV off (root mean square), where 0.5 was allowed and predicting no change gives 1.28. The values were 1.0 eV off, and the worst, one each of TiO₂ and ZnO, 2.5 eV. Three changes of channel on silica were 0.95 eV off, against 0.57. Six conduction edges by internal photoemission were from 0.4 eV too low to 1.4 eV too high. These figures are from before hydrogen was tethered to the anions in the melt. The channel's gap, which the barrier for electrons subtracts, is unchecked, as are the density, the permittivity and the bonds.", "properties": {}}, "caveats": ["The barriers rest on the dipoles of the film's faces, which the potential and the assumed amount of hydrogen set, and the standard errors leave that out. The potential feels no long-range field, and nothing keeps a film unpolarised. So a stack's barriers are for the film's middle, between faces whose own can differ by 2 eV. An insulator that is grown on a sheet may meet it quite differently, and its screening of the sheet's gap isn't included.", "A stack has a gap if r²SCAN gives it over 0.3 eV at its one k-point. The others are averaged in, and the mean is unsound if they are the majority.", "By our own rule, a cell is partly crystallised if its cations' strongest Bragg peak is over half a perfect crystal's. Glassy ones have 0.15 to 0.4 of it, and some lie between.", "The hybrid's gaps of these glasses can miss those of real films by about 2 eV either way. Silica's is 9.9 eV against a measured 8.9 (Afanas'ev and Stesmans, 2000).", "The quick quench leaves defects in some films, such as molecules of water, or silicon with under four anions."], "percent_of_stacks_with_a_gap": 100.0, "channel_gap_ev": 2.088, "values": {"electron_barrier_ev": 0.733, "hole_barrier_ev": 2.585, "insulator_gap_ev": 5.406, "density_g_cm3": 4.458, "optical_permittivity": 3.368}, "standard_errors_of_sampling": {"electron_barrier_ev": 0.122, "hole_barrier_ev": 0.14, "insulator_gap_ev": 0.15, "density_g_cm3": 0.106, "optical_permittivity": 0.09}, "standard_deviation_between_stacks_ev": 0.408, "with_the_glass_edges_from": {"r2scan": {"electron_barrier_ev": 0.042, "hole_barrier_ev": 1.248}, "hse06": {"electron_barrier_ev": 0.408, "hole_barrier_ev": 2.028}, "dielectric_dependent_pbe0_at_rest": {"electron_barrier_ev": 0.87, "hole_barrier_ev": 2.697}}, "partly_crystallised_but_counted_with_the_rest": {"stacks": "0 of 16", "cells_of_the_glass": "0 of 6"}, "estimate_for_four_sheets": {"how": "No such stack was calculated. Four free sheets' edges are placed by the potentials at their outermost sheet's atoms, in the monolayer's line-up. They are from a 6×6 k-mesh, which can widen the gap by about 0.1 eV.", "electron_barrier_ev": 0.741, "hole_barrier_ev": 3.125, "channel_gap_ev": 1.541}, "definitions": "The barrier for holes is the channel's valence edge less the insulator's, and that for electrons is the insulator's conduction edge less the channel's. By our own rule, the glass's valence edge passes over one filled level for every 20 anions, which in oxides usually puts it 0.2 to 0.7 eV under the highest, and with nitrogen can put it further. Its conduction edge passes over up to as many empty levels that are spread over fewer than ten atoms.", "run_times": ["r²SCAN and HSE06 on the channel in our DFT code, 2 runs (3 to 12 atoms): 8 to 30 s each on 16 vCPUs (AMD EPYC, Intel Xeon).", "melt, quench and vibrations of the glass with PET-MAD, 6 runs (119 atoms): 2,538 to 2,994 s each on 4 vCPUs (AMD EPYC).", "r²SCAN relaxation of the glass in our DFT code, 6 runs (119 atoms): 226 to 784 s each on 16 vCPUs (AMD EPYC).", "levels of the glass in our DFT code, once with HSE06 and twice with dielectric-dependent PBE0, 6 runs (119 atoms): 378 to 863 s each on 16 vCPUs (AMD EPYC, Intel Xeon).", "melt and quench of the film with PET-MAD, 16 runs (147 atoms): 2,465 to 3,676 s each on 4 vCPUs (AMD EPYC).", "relaxation of the sheet on the film with PET-MAD and D3, 16 runs (183 atoms): 520 to 2,591 s each on 4 vCPUs (AMD EPYC).", "r²SCAN+rVV10 relaxation of the stack in our DFT code, 16 runs (183 atoms): 68 to 281 s each on 16 vCPUs (AMD EPYC, Intel Xeon)."]}